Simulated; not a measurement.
{"formula": "GdIr2Si2", "space_group": "P4/nmm", "property": "relaxed structure and formation energy", "method": {"name": "r²SCAN", "program": "dft", "known_error": "On alloys and other crystals with few anions or none in our tests, it missed measured formation enthalpies by 0.05 eV per atom and volumes by 1.5% on average. Its competing phases and elements may have used one too. Put on one zero, their energies agreed within 0.13 meV per atom in nine of ten, but about one magnetic run in fifty ended in another state."}, "notes": ["A learned potential took the relaxation's first steps, and DFT finished it. No distortion of lower symmetry was looked for, except any that an order of spins or orbitals brings, so the crystal may be unstable against one.", "The values with spin–orbit coupling rest on a further run, with no atom moved and the spins started along c. All the others leave it out.", "The hull is built from a list of measured and predicted phases of these elements, in the same method. Most of those were relaxed by a learned potential and then loosely by DFT, which in a few left the potential's cell as it was.", "In our tests the cohesive energies of 22 transition metals missed by 0.4 eV per atom on average, and a compound carries its elements' errors in proportion.", "The states at the Fermi level are averaged over about 0.1 eV.", "A label such as Ir1 counts that element's sites, in the structure's order.", "The formation energy is relative to ferromagnetic hcp Gd, fcc Ir and diamond Si.", "r²SCAN can choose the wrong magnetic order in a metal."], "structure": {"origin_choice": 2, "cell": {"a": 4.126, "c": 9.828}, "sites": [["Gd", "2c", 0.25, 0.25, 0.2547], ["Ir", "2a", 0.75, 0.25, 0], ["Ir", "2c", 0.25, 0.25, 0.6281], ["Si", "2b", 0.75, 0.25, 0.5], ["Si", "2c", 0.25, 0.25, 0.87]], "relaxed_in": "r²SCAN", "before_relaxation": {"source": "a calculated one from the Open Quantum Materials Database", "space_group": "P4/nmm", "origin_choice": 2, "cell": {"a": 4.15, "c": 9.86}, "sites": [["Gd", "2c", 0.25, 0.25, 0.2549], ["Ir", "2a", 0.75, 0.25, 0], ["Ir", "2c", 0.25, 0.25, 0.6277], ["Si", "2b", 0.75, 0.25, 0.5], ["Si", "2c", 0.25, 0.25, 0.8692]]}}, "values": {"formation_energy_eV_per_atom": -1.121, "energy_above_hull_meV_per_atom": 32, "cohesive_energy_eV_per_atom": 6.64, "band_gap_eV": 0.0, "states_at_fermi_level_per_eV_per_atom": 0.41, "unenhanced_sommerfeld_coefficient_mJ_per_K2_per_mol_of_atoms": 0.97, "density_g_per_cm3": 11.87, "volume_Å3_per_atom": 16.73, "magnetic_order": "antiferromagnetic", "kind_of_order_is_decided_in_this_method": true, "net_moment_μB_per_formula_unit": 0.0, "formation_energy_with_spin_orbit_eV_per_atom": -1.112, "band_gap_with_spin_orbit_eV": 0.0, "states_at_fermi_level_with_spin_orbit_per_eV_per_atom": 0.41, "dimensions_of_bonding": 3, "is_polar": false, "nearest_neighbours_Å": {"Ir–Si": 2.38, "Gd–Ir": 3.14}, "neighbours": {"Gd": "8 Ir (4 at 3.14 and 4 at 3.24 Å) and 8 Si (4 at 3.16 and 4 at 3.17 Å) [1 more Si at 3.78 Å]", "Ir1": "4 Si at 2.43 Å, 4 Ir at 2.92 Å and 4 Gd at 3.24 Å", "Ir2": "5 Si (1 at 2.38 and 4 at 2.42 Å) and 4 Gd at 3.14 Å", "Si1": "4 Ir at 2.42 Å, 4 Si at 2.92 Å and 4 Gd at 3.17 Å", "Si2": "5 Ir (1 at 2.38 and 4 at 2.43 Å) and 4 Gd at 3.16 Å [1 more Gd at 3.78 Å]"}, "lowest_mixture_of_other_formulas": [{"formula": "Gd2Ir3Si5", "space_group": "Ibam", "share_of_atoms": 0.5, "formation_energy_eV_per_atom": -1.026, "structure_is_by_analogy": true}, {"formula": "GdIr3Si2", "space_group": "Imma", "share_of_atoms": 0.3, "formation_energy_eV_per_atom": -1.025, "structure_is_by_analogy": true}, {"formula": "GdIr2Si", "space_group": "I4_1/amd", "share_of_atoms": 0.2, "formation_energy_eV_per_atom": -1.081, "structure_is_by_analogy": true}], "energy_above_that_mixture_meV_per_atom": -84}, "notes_on_the_results": {"notes": ["The crystal lies 32 meV per atom above another structure of this formula, one from the Materials Project in space group I4/mmm. That structure has a formation energy of −1.153 eV per atom and 16.5 Å³ per atom, and is listed with 5 atoms in its primitive cell. On its own mesh of k-points, that structure's gap is zero in r²SCAN. The Materials Project or the COD lists a sample in that space group.", "The relaxed crystal is itself among the listed phases, one built by analogy with a form of CeIr₂Si₂."]}, "run_times": {"relaxation_and_ground_state": ["r²SCAN single point, 8 runs (spin-polarised): from 5 s (10 atoms, 64 k-points) to 45 s (10 atoms, 576 k-points) on 4 vCPUs, summing to 3.7 min.", "r²SCAN single point (20 atoms, 128 k-points, spin-polarised, light settings): 17 s on 16 vCPUs (Intel Xeon 6975P-C).", "r²SCAN relaxation (10 atoms, 256 k-points, spin-polarised, 5 steps): 35 s on 4 vCPUs (Intel Xeon 6975P-C).", "r²SCAN single point with band energies (10 atoms, 576 k-points, bands at 144 k-points, spin-polarised): 80 s on 4 vCPUs (Intel Xeon 6975P-C).", "r²SCAN single point with density of states (10 atoms, 147 k-points, 1,176-point k-mesh for the density of states, spin-polarised): 55 s on 4 vCPUs (Intel Xeon 6975P-C).", "r²SCAN+SOC single point with density of states (10 atoms, 147 k-points, 1,176-point k-mesh for the density of states): 12 s on one H100 GPU.", "Together these used 31 vCPU-minutes and 12 s of an H100."]}}